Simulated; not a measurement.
{"conductor": "PdSi (MnP type)", "space_group": "Pnma (62)", "shape": "a free-standing (010) film", "atoms_in_the_bare_cut's_repeat": "Pd6Si6", "nominal_thickness_nm_at_r²SCAN's_lattice": 0.52, "series": ["The (010) films of PdSi (MnP type)"], "about": "The ballistic conductance counts the channels that are open along the current, with the atoms at rest. It's the most that this perfect periodic structure could pass, with ideal contacts, and isn't a resistivity: a real line conducts far less once it's longer than a mean free path, and roughness can scatter its surface's states most.", "method": "Plane-wave PAW DFT in VASP, in r²SCAN, PBEsol, RPBE and PBEsol+SOC, at 450 eV, with the datasets Si and Pd, about 15 Å of vacuum and no dipole correction. The structure is r²SCAN's, and in PBEsol and RPBE it's scaled evenly to that method's own bulk volume, without being relaxed again. PBEsol+SOC adds spin–orbit coupling to PBEsol's converged potential, without further self-consistency. The self-consistent run, which gives the work function, has a Gaussian smearing of 0.06 eV, and k-points that span 60 Å or more. In its fixed potential we took the bands and their slopes at 882 k-points in r²SCAN, on a mesh that is 4 times as fine near the Fermi level. Our own script then continued each level linearly across its cell of that mesh, found the chemical potential at 300 K, and averaged the number of open channels over the electrons' energies. The bulk's values are calculated likewise, along the same direction. The nominal thickness is that of a layer that holds the conductor's atoms at the bulk's mean volume for an atom. The excess energy is at 0 K, over as much of the bulk crystal as its atoms make. 1 fΩ m² is 10⁻¹⁵ Ω m², and one quantum is 77.5 µS.", "structure_found_by": "It's a flat cut through the crystal. It keeps r²SCAN's bulk lattice along its plane, in the shortest repeat. PBEsol relaxed all its atoms, both as cut and from a shaken start with no symmetry. The shaken one ended no lower, to within 5 meV, so r²SCAN then relaxed the other. Longer repeats and other packings weren't searched, so it needn't be the lowest form, and a real film might reconstruct or break up. r²SCAN's relaxation has 0.1 eV of smearing, and k-points that span 40 Å or more. With those it also tried a start with parallel moments and one with mixed signs. No moment of 0.1 μB stayed that lowers the cell by 3 meV, so the final runs start with no spin.", "tests": "Our sums gave free electrons' exact conductance within 1% in one, two and three dimensions, but they can miscount at a node or a small gap, usually upwards, unless the mesh there is very fine. Several metals' bulk conductances are within about 1% of those that a second code, our DFT code, gave by another method, and CoSi's and CuAl2's within 3%. A finer mesh moved most tested bulks' by at most about 1%. In seven films, of Cu, Ru, Mo, NiAl, MoP, CoSi and NbAs, a cutoff of 600 eV, 5 Å more vacuum, denser k-points or a finer mesh for the bands moved r²SCAN's conductance by at most 1.1%, its excess energy by 0.4% and its work function by 0.03 eV (0.7%). ", "lab_check": "The conductance hasn't been checked against measurements. The work functions missed our check, on 24 clean faces of ten elements, in films of 1.5 nm or more, against Derry, Kern and Worth's recommended values (as arXiv:1902.07811 quotes them). On average r²SCAN's were 0.28 eV (5.9%) off, PBEsol's 0.20 eV (4.2%) and RPBE's 0.41 eV (8.7%), mostly too low, where our mark was 5%. Their changes between faces were 38 to 43% off, against a mark of 35%, though about 89% had the right sign.", "results": {"r²SCAN": {"ballistic_conductance_along": {"[100]": {"in_quanta_of_2e2_over_h_per_nm_of_width": 2.57, "per_area_of_the_cross_section_per_fOhm_m2": 0.385, "the_bulk's_per_fOhm_m2": 0.605, "over_the_bulk's": 0.636, "quanta_with_the_chemical_potential_shifted_by_eV": {"-0.2": 2.12, "-0.1": 2.31, "+0.1": 2.93, "+0.2": 3.48}, "conductivity_over_the_bulk's_if_all_states_had_one_lifetime": 0.297}, "[001]": {"in_quanta_of_2e2_over_h_per_nm_of_width": 3.61, "per_area_of_the_cross_section_per_fOhm_m2": 0.54, "the_bulk's_per_fOhm_m2": 0.457, "over_the_bulk's": 1.18, "quanta_with_the_chemical_potential_shifted_by_eV": {"-0.2": 2.66, "-0.1": 3.05, "+0.1": 3.92, "+0.2": 3.82}, "conductivity_over_the_bulk's_if_all_states_had_one_lifetime": 0.816}}, "density_of_states_at_the_chemical_potential_per_eV_and_atom_of_the_conductor": 0.333, "the_bulk's_density_of_states": 0.25, "work_function_eV": 4.61, "excess_energy_eV_per_atom": 0.492, "excess_energy_per_nominal_surface_J_m2": 1.38}, "PBEsol": {"lengths_scaled_by": 0.9943, "ballistic_conductance_along": {"[100]": {"in_quanta_of_2e2_over_h_per_nm_of_width": 2.41, "per_area_of_the_cross_section_per_fOhm_m2": 0.363, "the_bulk's_per_fOhm_m2": 0.604, "over_the_bulk's": 0.601, "quanta_with_the_chemical_potential_shifted_by_eV": {"-0.2": 2.04, "-0.1": 2.22, "+0.1": 2.72, "+0.2": 3.41}, "conductivity_over_the_bulk's_if_all_states_had_one_lifetime": 0.277}, "[001]": {"in_quanta_of_2e2_over_h_per_nm_of_width": 3.56, "per_area_of_the_cross_section_per_fOhm_m2": 0.536, "the_bulk's_per_fOhm_m2": 0.463, "over_the_bulk's": 1.16, "quanta_with_the_chemical_potential_shifted_by_eV": {"-0.2": 2.63, "-0.1": 2.97, "+0.1": 3.9, "+0.2": 3.78}, "conductivity_over_the_bulk's_if_all_states_had_one_lifetime": 0.786}}, "density_of_states_at_the_chemical_potential_per_eV_and_atom_of_the_conductor": 0.342, "the_bulk's_density_of_states": 0.26, "work_function_eV": 4.63, "excess_energy_eV_per_atom": 0.54, "excess_energy_per_nominal_surface_J_m2": 1.53}, "RPBE": {"lengths_scaled_by": 1.0116, "ballistic_conductance_along": {"[100]": {"in_quanta_of_2e2_over_h_per_nm_of_width": 2.6, "per_area_of_the_cross_section_per_fOhm_m2": 0.385, "the_bulk's_per_fOhm_m2": 0.581, "over_the_bulk's": 0.663, "quanta_with_the_chemical_potential_shifted_by_eV": {"-0.2": 1.97, "-0.1": 2.23, "+0.1": 3.04, "+0.2": 3.53}, "conductivity_over_the_bulk's_if_all_states_had_one_lifetime": 0.315}, "[001]": {"in_quanta_of_2e2_over_h_per_nm_of_width": 3.55, "per_area_of_the_cross_section_per_fOhm_m2": 0.526, "the_bulk's_per_fOhm_m2": 0.442, "over_the_bulk's": 1.19, "quanta_with_the_chemical_potential_shifted_by_eV": {"-0.2": 2.64, "-0.1": 2.87, "+0.1": 3.8, "+0.2": 3.36}, "conductivity_over_the_bulk's_if_all_states_had_one_lifetime": 0.819}}, "density_of_states_at_the_chemical_potential_per_eV_and_atom_of_the_conductor": 0.376, "the_bulk's_density_of_states": 0.273, "work_function_eV": 4.45, "excess_energy_eV_per_atom": 0.389, "excess_energy_per_nominal_surface_J_m2": 1.07}, "PBEsol+SOC": {"lengths_scaled_by": 0.9943, "ballistic_conductance_along": {"[100]": {"in_quanta_of_2e2_over_h_per_nm_of_width": 2.4, "per_area_of_the_cross_section_per_fOhm_m2": 0.362, "the_bulk's_per_fOhm_m2": 0.601, "over_the_bulk's": 0.602, "quanta_with_the_chemical_potential_shifted_by_eV": {"-0.2": 2.05, "-0.1": 2.23, "+0.1": 2.71, "+0.2": 3.31}, "conductivity_over_the_bulk's_if_all_states_had_one_lifetime": 0.279}, "[001]": {"in_quanta_of_2e2_over_h_per_nm_of_width": 3.39, "per_area_of_the_cross_section_per_fOhm_m2": 0.51, "the_bulk's_per_fOhm_m2": 0.462, "over_the_bulk's": 1.1, "quanta_with_the_chemical_potential_shifted_by_eV": {"-0.2": 2.64, "-0.1": 2.97, "+0.1": 3.73, "+0.2": 3.58}, "conductivity_over_the_bulk's_if_all_states_had_one_lifetime": 0.746}}, "density_of_states_at_the_chemical_potential_per_eV_and_atom_of_the_conductor": 0.342, "the_bulk's_density_of_states": 0.261}}, "agreement_on_the_conductance_per_area": {"[100]": {"range_across_methods_as_percent_of_their_mean": 6, "it_is": "below the bulk's in every method"}, "[001]": {"range_across_methods_as_percent_of_their_mean": 6, "it_is": "above the bulk's in every method"}}, "inside_the_film": {"about": "In r²SCAN. The shares of the conductance along [100] weigh each state by its projections on the atoms' spheres, which favour d orbitals.", "layers": 3, "spacings_of_the_top_layers_in_the_bulk_and_here_A": [[1.725, 1.554], [1.725, 1.554]], "percent_of_the_conductance_by_layer_from_the_top": [["Pd2Si2", 35.5], ["Pd2Si2", 29.0], ["Pd2Si2", 35.5]]}, "structure_in_r²SCAN": {"repeat_A": [[5.5894, 0.0, 0.0], [0.0, 6.1375, 0.0]], "currents'_directions": {"[100]": [1.0, 0.0, 0.0], "[001]": [0.0, -1.0, 0.0]}, "atoms_A": [["Pd", 2.849, -1.896, 7.655], ["Pd", 5.644, -1.173, 7.655], ["Si", 3.767, 0.302, 7.637], ["Si", 0.973, -3.371, 7.637], ["Pd", 2.762, 1.881, 9.2], ["Pd", 5.557, 1.188, 9.2], ["Si", 1.772, -0.423, 9.2], ["Si", 4.567, -2.646, 9.2], ["Pd", 2.849, -1.896, 10.745], ["Pd", 5.644, -1.173, 10.745], ["Si", 3.767, 0.302, 10.763], ["Si", 0.973, -3.371, 10.763]]}, "run_times": ["r²SCAN relaxation of a bulk crystal, in VASP, 2 runs (8 atoms): 133 to 293 s each on 16 vCPUs (AMD EPYC).", "r²SCAN bands of a bulk crystal, in VASP (8 atoms): 978 s on 32 vCPUs (AMD EPYC).", "PBEsol relaxation of a bulk crystal, in VASP, 2 runs (8 atoms): 43 to 218 s each on 16 vCPUs (Intel Xeon).", "PBEsol bands of a bulk crystal, in VASP (8 atoms): 445 s on 32 vCPUs (AMD EPYC).", "RPBE relaxation of a bulk crystal, in VASP, 2 runs (8 atoms): 90 to 262 s each on 16 vCPUs (AMD EPYC, Intel Xeon).", "RPBE bands of a bulk crystal, in VASP (8 atoms): 380 s on 32 vCPUs (AMD EPYC).", "PBEsol bands with spin–orbit coupling of a bulk crystal, in VASP (8 atoms): 1,431 s on 32 vCPUs (AMD EPYC).", "PBEsol relaxation of a film, in VASP, 2 runs (12 atoms): 206 to 347 s each on 16 vCPUs (AMD EPYC).", "r²SCAN relaxation of a film, in VASP (12 atoms): 484 s on 16 vCPUs (Intel Xeon).", "r²SCAN single point of a film, in VASP, 2 runs (12 atoms): 1,173 to 1,221 s each on 16 vCPUs (AMD EPYC).", "r²SCAN bands of a film, in VASP (12 atoms): 17,113 s on 16 vCPUs (Intel Xeon).", "r²SCAN single point of a bulk crystal, in VASP (8 atoms): 661 s on 16 vCPUs (AMD EPYC).", "PBEsol bands of a film, in VASP (12 atoms): 2,775 s on 16 vCPUs (Intel Xeon).", "PBEsol single point of a bulk crystal, in VASP (8 atoms): 133 s on 16 vCPUs (AMD EPYC).", "RPBE bands of a film, in VASP (12 atoms): 2,408 s on 16 vCPUs (Intel Xeon).", "RPBE single point of a bulk crystal, in VASP (8 atoms): 203 s on 16 vCPUs (Intel Xeon).", "PBEsol bands with spin–orbit coupling of a film, in VASP (12 atoms): 9,849 s on 16 vCPUs (Intel Xeon)."]}